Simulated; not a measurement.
{"series": "Permittivity and gap: perovskite SrTiO₃ with 1 Zn for Ti in 4 formula units, made neutral, in the lowest arrangement found, stress-free", "what_changes": "what makes it neutral", "about": "These values are gathered from the members' own records, and the series may have further members that aren't given here. A pair of members is compared in the methods that have both. The methods disagree on it if two put it in opposite orders, each by more than any stated margin, and it's otherwise too close to tell if one is within that margin. Signs are counted likewise. A percentage is null where the mean size is within the margin. Agreement between methods doesn't show that they're right.", "quantities": [{"quantity": "1000 over the mean static permittivity", "methods_and_checks": ["DFT in VASP at 0 K, in small ordered cells, from structures that the learned potential PET-MAD proposed. Each functional has its own relaxations. A ferroelectric cell's permittivity is that of one frozen domain. So a dopant or strain that makes it more polar can lower it here, and yet raise it at room temperature, by bringing the Curie point nearer. No such permittivity has a check against measurements. Of the checks against measurements that bear on such cells, r²SCAN+rVV10 passed 2 and missed 3, as the members' records say. It missed the check of changes with doping and alloying. A doped cell is one arrangement in one shape of cell, either of which can decide the sign of a change. Undoped SrTiO₃ is slightly ferroelectric here in r²SCAN+rVV10 and PBEsol, but not in the LDA, so a change that undoes this can raise its permittivity. The real crystal isn't polar even when cold, because of its ions' quantum motion, which is left out here."]}, {"quantity": "the permittivity between fields of ±1 MV/cm along the most polarisable axis", "methods_and_checks": ["DFT in VASP at 0 K, in small ordered cells, from structures that the learned potential PET-MAD proposed. Each functional has its own relaxations. Of the checks against measurements that bear on such cells, r²SCAN+rVV10 passed none and missed 1, as the members' records say. A doped cell is one arrangement in one shape of cell, either of which can decide the sign of a change."]}, {"quantity": "the gap, in eV", "methods_and_checks": ["DFT in VASP at 0 K, in small ordered cells, from structures that the learned potential PET-MAD proposed. Each functional has its own relaxations, but for the hybrids and any G₀W₀, which are on the r²SCAN+rVV10 structures. Of the checks against measurements that bear on such cells, HSE06 passed 1 and missed none, as the members' records say. A doped cell is one arrangement in one shape of cell, either of which can decide the sign of a change."], "agreement": {"margin": 0.02, "all methods": {"on_each_pair's_order": {"agree": 4, "disagree": 0, "too_close_to_tell": 2}}}}]}